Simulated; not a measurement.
{"formula": "FrKNaBi", "space_group": "P-3m1", "property": "refractive index and optical absorption", "method": {"name": "r²SCAN+rVV10 by independent particles, moved to HSE06's gap, without excitons, local fields, phonons or spin–orbit coupling", "program": "dft", "known_error": "In our test on PbTe, whose gap spin–orbit coupling nearly closes, this method falsely made it a solar cell of 28% efficiency."}, "notes": ["If p, d or f levels of Bi form a band edge, spin–orbit coupling mixes them, which can brighten a weak or forbidden transition, though not one that parity forbids, and can shrink the spread between polarisations.", "The remaining notes are on the crystal's structure and ground state.", "Nearly all the compounds of Fr from which the hull is built are copies of like elements' compounds, so a missing competing phase is likelier than usual.", "Without spin–orbit coupling, the gap in r²SCAN+rVV10 of a compound of Pb, Bi or Po can be far wider than the real one, as it is in PbTe and Bi₂Te₃.", "With spin–orbit coupling a gap in r²SCAN+rVV10 is usually too narrow, so it needn't be nearer the real one than the gap without."], "caution": "Some of these results are doubtful; see the notes after them.", "structure": {"cell": {"a": 5.763, "c": 12.229}, "sites": [["Fr", "2d", "1/3", "2/3", 0.0976], ["K", "2d", "1/3", "2/3", 0.4212], ["Na", "2c", 0, 0, 0.2862], ["Bi", "2d", "1/3", "2/3", 0.724]], "relaxed_in": "r²SCAN+rVV10", "starting_structure": "a guess, made by putting other elements into another crystal's structure, with its cell estimated from like compounds, by learned potentials and a fit to DFT's volumes"}, "values": {"refractive_index_at_long_wavelengths": 2.94, "electronic_permittivity": 8.65, "refractive_index_at_589_nm": 2.91, "refractive_index_at_589_nm_by_polarisation": {"across c": 2.82, "along c": 3.09}, "birefringence_at_long_wavelengths": 0.206, "birefringence_at_589_nm": 0.273, "abbe_number": null, "onset_of_direct_absorption_at_1_per_μm_eV": 0.56, "onset_above_band_gap_eV": 0.22, "onset_of_direct_absorption_at_10_per_μm_eV": 1.67, "direct_absorption_at_589_nm_per_μm": 23, "efficiency_of_an_ideal_solar_cell_0.5_μm_thick_by_direct_absorption_percent": 6.2}, "ground_state": {"method": "r²SCAN+rVV10", "program": "dft", "energy_above_hull_meV_per_atom": 11, "magnetic_order": "none"}, "notes_on_the_results": {"notes": ["Spin–orbit coupling takes much of HSE06's gap, so this spectrum, which lacks it, may be far from the real one.", "Every transition is moved up by 0.08 eV, which makes the least direct gap 0.34 eV, as in HSE06. That is also its band gap.", "The transition across r²SCAN+rVV10's least direct gap, at Γ, is forbidden or nearly so: its Kane energy 2|p|²/m is under 0.01 eV. The first transition at that point whose mean Kane energy is 1 eV or more lies 0.16 eV higher.", "Some polarisation reaches 1 per μm at 0.53 eV, and at 0.80 eV all of them do, a spread of 0.27 eV. By axis, it is first reached at 0.53 eV across c and 0.80 eV along c.", "Up to 7 eV, the mean ε₂, smoothed by 0.1 eV, has peaks of 7.9 at 1.9 eV, 9.5 at 2.8 eV and 9.6 at 3.2 eV.", "Light of 589 nm lies above the direct gap, so the index there is the real part of a complex one, which we haven't tested and which can change fast with the wavelength. The mean index doesn't rise from 656 nm to 486, where it is 3.37 and 2.77, so it has no Abbe number.", "Sunlight (AM1.5G) offers 68.1 mA/cm² above the band gap of 0.34 eV, of which a film 500 nm thick on a mirror, with no reflection at its front, absorbs 63.6. With only the radiative loss of a perfect absorber with that gap, a film's efficiency would be 6.2%.", "Spin–orbit coupling, which is left out, leaves little or no band gap, and may move the onsets too. A solar cell's efficiency could be far from this one.", "The onsets share the error of HSE06's gap. In our tests on 27 semiconductors to which it gave under 1 eV, HSE06 missed the measured gap by 0.2 eV on average."]}, "run_times": {"this_property": ["HSE06 single point with band energies, 3 runs (8 atoms, 75 k-points): from 24 s (bands at 4 k-points) to 28 s (bands at 6 k-points) on 32 vCPUs (Intel Xeon), summing to 79 s.", "r²SCAN+rVV10 single point with independent-particle optics, 2 runs (8 atoms, 108 k-points): 19 s (1 k-point for the optics, 12 empty bands) and 4.3 min (59 empty bands, k·p interpolation between the k-points) on 4 vCPUs (AMD EPYC).", "Together these used 61 vCPU-minutes."]}}